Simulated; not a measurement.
{"property": "segregation of a dopant, solute or vacancy to a planar fault", "host": "Ag", "host_structure": "fcc", "fault": "intrinsic stacking fault on (1 1 1)", "guest": "Sb on a site of Ag", "series": ["Guests on sites of Ag at the intrinsic stacking fault on (1 1 1) in fcc Ag"], "definition": "A segregation energy is that of the cell with the guest at a site, less that with it at the reference, 13.1 Å from the fault's middle. A negative one means that the fault binds the guest.", "method": "r²SCAN in VASP 6.6.1, with plane waves and PAW, in a fixed periodic cell of 132 sites, in which the faults lie 26 Å apart and the guest 10.1 Å from its images. The learned potential PET-MAD, which knows no charge, relaxed 15 starts, with the guest or its neighbours pushed off each site. r²SCAN relaxed every atom, from each ideal site, with no shake to break a start's symmetry. It took the PAW files Ag and Sb_GW, and our own optimiser moved the atoms. Any Bader charges are critic2's, on VASP's grid, and any moments are within the PAW spheres. The plane waves had a cutoff of 350 eV, with Gaussian smearing of 0.2 eV, and energies are taken to zero width. It was relaxed on 4×4×1 k-points, and its energy is on 6×6×2. Each final structure was run with and without spin, on the coarser mesh, and the lower state kept. PBEsol and RPBE repeated the main sites as single points on r²SCAN's structures, at 350 and 350 eV. The structures were scaled by 0.987 for PBEsol and 1.026 for RPBE, which brings the pure host to that functional's own volume. There is no spin–orbit coupling, and no vibration or temperature. Neighbours are listed out to 3.54 Å, or to 1.22 times the nearest one's distance if that is more. The clean fault's and the perfect crystal's values are from smaller cells, with their own meshes and cutoffs.", "known_errors": "No segregation energy has been checked directly. The changes that they imply in an intrinsic fault's energy missed their check against four measured alloys of Cu and Ag, with 5 to 10% of solute: all fell, as measured, but the median error was 75% (8 mJ/m²), and the three of Cu fell too far. Wider or longer cells, or denser k-meshes, moved the energies of ten substitutional solutes in nonmagnetic elemental metals by 0.005 eV (5%) on average, and at most by 0.02. Larger cells weren't tried in compounds. A search with three times the starts and no symmetry changed one of 13 cases drawn at random, none of them an interstitial, by over 0.01 eV. That was Ni in TiN, by 0.06, which can leave its site in several directions. A metal's expansion is an estimate, corrected by the finer mesh's stress and a guessed stiffness, and can differ by 0.05 Å from its relaxed structure's. Any checks and tests that are quoted were made in another program, our DFT code, on like cells. On six nonmagnetic solutes in metals, the two programs' segregation energies differed on average by 0.005 eV (6%) in r²SCAN, and 0.006 (9%) in PBEsol and RPBE.", "segregation_energy_on_the_site_nearest_the_fault's_middle_eV": {"r2SCAN": -0.054, "PBEsol": -0.083, "RPBE": -0.032}, "agreement": "The methods agree on the sign. They span 0.051, or 91% of their mean size.", "sites": [{"height_ang": -1.19, "segregation_energy_eV": {"r2SCAN": -0.054, "PBEsol": -0.083, "RPBE": -0.032}, "r2SCAN": {"without_the_guest": {"stacking": "hexagonal", "neighbours_ang": "9 Ag at 2.905, 3 Ag at 2.912"}, "neighbours_ang": "6 Ag at 2.950, 6 Ag at 2.963", "move_off_the_site_ang": 0.0, "bader_charge_e": 0.0, "segregation_on_the_coarser_mesh_eV": -0.048}}, {"height_ang": -3.57, "segregation_energy_eV": {"r2SCAN": -0.022, "PBEsol": -0.039, "RPBE": -0.01}, "r2SCAN": {"without_the_guest": {"stacking": "cubic", "neighbours_ang": "12 Ag at 2.905"}, "neighbours_ang": "6 Ag at 2.949, 6 Ag at 2.963", "move_off_the_site_ang": 0.0, "bader_charge_e": 0.0, "segregation_on_the_coarser_mesh_eV": -0.01}}, {"height_ang": -5.94, "segregation_energy_eV": {"r2SCAN": -0.006}, "r2SCAN": {"without_the_guest": {"stacking": "cubic", "neighbours_ang": "12 Ag at 2.904"}, "neighbours_ang": "6 Ag at 2.949, 6 Ag at 2.962", "move_off_the_site_ang": 0.0, "bader_charge_e": 0.0, "segregation_on_the_coarser_mesh_eV": -0.004}}, {"height_ang": -10.68, "segregation_energy_eV": {"r2SCAN": -0.001}, "r2SCAN": {"without_the_guest": {"stacking": "cubic", "neighbours_ang": "12 Ag at 2.904"}, "neighbours_ang": "6 Ag at 2.948, 6 Ag at 2.961", "move_off_the_site_ang": 0.0, "bader_charge_e": 0.0, "segregation_on_the_coarser_mesh_eV": -0.001}}, {"height_ang": -13.05, "role": "the reference", "stands_at_eV": 0.0, "r2SCAN": {"without_the_guest": {"stacking": "cubic", "neighbours_ang": "12 Ag at 2.904"}, "neighbours_ang": "6 Ag at 2.948, 6 Ag at 2.962", "move_off_the_site_ang": 0.0, "bader_charge_e": 0.0}}], "change_in_the_fault's_energy_for_each_percent_of_those_sites_mJ_per_m2": {"about": "It's an estimate for dilute guests spread at random, with no segregation. One part sums the energies on the 6 atomic planes of Ag nearest the fault, and is uncertain by about 0.7, from the reference alone. The other is from the clean fault's energies in our DFT code under biaxial strains of ±2%, as each per cent changes the lattice by +0.156%, taken as alike along all axes.", "r2SCAN": -3.3, "its_parts": {"from_the_sites": -3.6, "from_the_lattice": 0.4}}, "relaxation_volume_at_the_reference_from_the_cell's_pressure_r2SCAN_ang3": 8.1, "clean_fault_r2SCAN": {"energy_mJ_per_m2": 19.3, "expansion_along_the_normal_ang": 0.02, "volume_for_each_site_ang3": 17.33}, "perfect_crystal_r2SCAN": {"space_group": "Fm-3m (225)", "unstrained_cell_to_which_the_indices_refer": {"a_ang": 4.106, "b_ang": 4.106, "c_ang": 4.106, "alpha": 90.0, "beta": 90.0, "gamma": 90.0}, "bulk_modulus_at_fixed_shape_and_sites_GPa": 103}, "structures_r2SCAN": {"about": "The atoms are those nearest the guest, in Å from it, with z along the fault's normal.", "cell_ang": [[8.711, -5.029, 0.0], [0.0, 10.058, 0.0], [0.0, 0.0, 26.105]], "at_a_height_of_-1.19_ang": ["Sb 0.000 0.000 0.000", "Ag 1.479 2.552 -0.003", "Ag 2.950 0.005 -0.003", "Ag -1.471 -2.557 -0.003", "Ag 1.471 -2.557 -0.003", "Ag -2.950 0.005 -0.003", "Ag -1.479 2.552 -0.003", "Ag 1.475 0.852 2.424", "Ag 0.000 -1.704 2.424", "Ag -1.475 0.852 2.424", "Ag 1.474 0.851 -2.426", "Ag 0.000 -1.702 -2.426", "Ag -1.474 0.851 -2.426", "Ag -2.912 -1.681 2.395", "Ag 2.912 -1.681 2.395", "Ag 0.000 3.363 2.395", "Ag -2.913 -1.682 -2.398", "Ag 2.913 -1.682 -2.398", "Ag 0.000 3.363 -2.398", "Ag 0.000 0.000 4.771", "Ag -4.351 -2.512 -0.004", "Ag 0.000 5.025 -0.004", "Ag 4.351 -2.512 -0.004", "Ag 1.453 -4.197 2.391", "Ag -2.908 3.357 2.391", "Ag 1.454 -4.196 -2.395", "Ag -2.907 3.357 -2.395", "Ag -1.453 -0.839 -4.772", "Ag 0.000 1.678 -4.772", "Ag 1.453 -0.839 -4.772"], "at_the_reference": ["Sb 0.000 0.000 0.000", "Ag 1.474 2.553 0.000", "Ag 2.948 0.000 0.000", "Ag -1.474 -2.553 0.000", "Ag 1.474 -2.553 0.000", "Ag -2.948 0.000 0.000", "Ag -1.474 2.553 0.000", "Ag 1.475 0.852 -2.423", "Ag -1.475 -0.852 2.423", "Ag 1.475 -0.852 2.423", "Ag 0.000 -1.704 -2.423", "Ag 0.000 1.704 2.423", "Ag -1.475 0.852 -2.423", "Ag 2.914 1.682 2.395", "Ag -2.914 -1.682 -2.395", "Ag 0.000 -3.365 2.395", "Ag 2.914 -1.682 -2.395", "Ag -2.914 1.682 2.395", "Ag 0.000 3.365 -2.395", "Ag 0.000 5.029 0.000", "Ag -4.355 2.515 0.000", "Ag 2.906 -3.357 2.386", "Ag 1.454 -4.195 -2.386", "Ag -1.454 4.195 2.386", "Ag -2.906 3.357 -2.386", "Ag 1.453 0.839 4.767", "Ag -1.453 -0.839 -4.767", "Ag 0.000 -1.678 4.767", "Ag 1.453 -0.839 -4.767", "Ag -1.453 0.839 4.767"]}, "run_times": ["r²SCAN relaxation of the perfect crystal, in VASP (1 atoms): 360 s on 16 vCPUs (AMD EPYC).", "r²SCAN relaxation of a fault, with single points of it and of the perfect crystal, in VASP (11 atoms): 1,872 s on 32 vCPUs (AMD EPYC).", "a search of a guest's sites and forms on the learned potential PET-MAD (132 atoms): 47 s on 16 vCPUs (Intel Xeon).", "r²SCAN runs of the wide cell without a guest, in VASP, 2 runs (132 atoms): 3,351 to 11,358 s each on 32 vCPUs (Intel Xeon).", "r²SCAN relaxation and single point of a guest at one site, in VASP, 5 runs (132 atoms): 3,538 to 7,466 s each on 32 vCPUs (AMD EPYC, Intel Xeon).", "PBEsol search for the perfect crystal's volume, in VASP (1 atoms): 79 s on 16 vCPUs (AMD EPYC).", "PBEsol single points on r²SCAN's structures, in VASP, 3 runs (132 atoms): 2,494 to 3,475 s each on 32 vCPUs (AMD EPYC, Intel Xeon).", "RPBE search for the perfect crystal's volume, in VASP (1 atoms): 108 s on 16 vCPUs (AMD EPYC).", "RPBE single points on r²SCAN's structures, in VASP, 3 runs (132 atoms): 2,528 to 3,063 s each on 32 vCPUs (AMD EPYC, Intel Xeon)."]}